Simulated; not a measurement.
{"formula": "Co3Ru", "space_group": "P-6m2", "property": "core-level shift in X-ray photoemission", "of": {"line": "Co 2p", "reference": "CoTe₂, in space group 164"}, "method": {"name": "r²SCAN without spin–orbit coupling, with a core electron lifted to the Fermi level on one atom in a supercell of 72 atoms, and the valence electrons relaxed (ΔSCF). Our own script subtracts the reference crystal's result", "program": "VASP 6.6.1", "known_error": "Our only tests on magnets were ten lines of Fe, Co, Ni, NiO, Co₃Sn₂S₂, CuBi₂O₄ and VN (to which r²SCAN gives moments), of which divalent Cu's lay 1.5 eV below the measured one, and the others from 0.7 below to 0.4 above, while in ionic oxides without moments most lines were about 1 eV too high."}, "notes": ["The sites of Co are numbered as the structure lists them, and a value without a site is the mean over its atoms.", "A positive shift is a higher binding energy than the reference's. The initial-state part is from the level's depth in the ground state, and the screening part is positive where the hole is screened less well than in the reference. Satellites, vibrations and surfaces are left out.", "The level's depth is from the crystal's own cell, and the screening part from two runs of the supercell with the same settings, with the hole and without. There the hole's atom is a species of its own, and the others may have softer PAW files.", "The reference was calculated at its structure as relaxed in r²SCAN+rVV10.", "The remaining notes are on the crystal's structure and ground state.", "r²SCAN puts the magnetic metals Cr, Fe and Co too low in energy beside many of their compounds, so one that has been made can seem unstable, most of all where that element is among its competing phases.", "r²SCAN can give a metal moments that are too large, or that the real one lacks, and can choose the wrong order."], "caution": "The crystal's structure or ground state is in some doubt; see the notes after the results.", "structure": {"cell": {"a": 2.574, "c": 8.062}, "sites": [["Co", "1a", 0, 0, 0], ["Co", "2h", "1/3", "2/3", 0.2428], ["Ru", "1b", 0, 0, 0.5]], "relaxed_in": "r²SCAN", "starting_structure": "an ordered model of a disordered alloy, made by putting other elements into a structure from the Materials Project or the Crystallography Open Database and relaxing it with the learned potential PET-OMat"}, "values": {"binding_energy_from_the_fermi_level_eV": 778.37, "binding_energy_shift_eV": 0.31, "initial_state_part_eV": 0.85, "screening_part_eV": -0.54, "binding_energy_from_the_fermi_level_by_site_eV": {"Co1": 778.3, "Co2": 778.4}, "binding_energy_shift_by_site_eV": {"Co1": 0.24, "Co2": 0.34}, "initial_state_part_by_site_eV": {"Co1": 0.78, "Co2": 0.89}, "screening_part_by_site_eV": {"Co1": -0.54, "Co2": -0.54}, "counted_from": "the Fermi level", "reference_counted_from": "the Fermi level"}, "ground_state": {"method": "r²SCAN", "program": "our DFT code", "energy_above_hull_meV_per_atom": 150, "magnetic_order": "antiferromagnetic"}, "notes_on_the_results": {"notes": ["The spins were started in the crystal's antiferromagnetic order. The reference, CoTe₂, is calculated with no moments allowed, so any shift includes what the moments themselves do. The calculated moment on Co, if it is real, would split the line into a multiplet. That is left out, since the level is averaged over both spins, so a spectrum's tallest peak may lie elsewhere. The hole changes its atom's valence moment from 1.9 to 0.7 μB at Co1 and from 1.9 to 0.6 μB at Co2. A real line then has satellites, and this is the energy of its best screened part.", "The remaining notes are on the crystal's structure and ground state.", "Another structure of this formula, one built by analogy with a form of RuIr₃, in space group I4/mmm, lies 11 meV per atom below the crystal."]}, "run_times": {"this_property": ["VASP, r²SCAN ground state with its core levels, 2 runs: 1.9 min (3 atoms, 3,600 k-points) and 8.1 min (8 atoms, 1,083 k-points, spin-polarised) on 16 vCPUs (AMD EPYC).", "VASP, r²SCAN ΔSCF core-level binding energy from a ground state and a core-hole run, 3 runs: from 18 min (54 atoms, 25 k-points) to 64 min (72 atoms, 32 k-points, spin-polarised) on 16 vCPUs (AMD EPYC), summing to 2.4 h.", "Together these used 41 vCPU-hours.", "Its runs, timed or not, include those on its reference."]}}